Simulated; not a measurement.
{"formula": "UN2", "space_group": "Fm-3m", "property": "Seebeck coefficient against doping and temperature", "of": {"carriers": "holes"}, "method": {"name": "Boltzmann equation at a constant relaxation time, on HSE06's bands with spin–orbit coupling, as our own script fitted them to its levels and r²SCAN's", "program": "The DFT code and BoltzTraP2 26.3.1", "known_error": "In our tests on 16 doped crystals with gaps under 1 eV in r²SCAN, it missed 66 measured coefficients by 20 μV/K in the median, and nine in ten by under 70."}, "notes": ["BoltzTraP2 interpolated the bands from 222 k-points that symmetry leaves distinct, and misses further points near the edges by about 1 meV.", "Each mass is that of one parabolic band with as many holes and the same conductivity or Seebeck coefficient. Those are of the holes alone, and count the undoped crystal's own among them.", "While one sign of carrier conducts, the coefficient depends on how the relaxation time changes with energy, and not on its length. The second set of values has scattering in proportion to the density of states, which in doped crystals missed measurements by more, nearly always falling short, and sometimes had the wrong sign.", "Doping only moves the Fermi level in the static crystal's bands, which is crude at 10²¹ per cm³. Phonon drag and polarons are left out, and whether the crystal can be so doped or so heated isn't calculated.", "The remaining notes are on the crystal's structure and ground state.", "In our tests against measurement, r²SCAN bound U₂N₃ too strongly, by 0.12 to 0.15 eV per atom, though it had UN's formation energy right."], "caution": "Some of these results are doubtful; see the notes after them.", "values": {"net_doping_per_cm3": [1e+18, 1e+19, 1e+20, 1e+21], "seebeck_coefficient_microvolt_per_K": {"300 K": [694, 496, 300, 126], "600 K": [787, 588, 391, 202], "900 K": [759, 639, 442, 248]}, "seebeck_coefficient_with_scattering_by_density_of_states_microvolt_per_K": {"300 K": [641, 443, 249, 86], "600 K": [730, 531, 334, 149], "900 K": [696, 584, 387, 196]}, "conductivity_over_relaxation_time_1e18_per_ohm_m_s": {"300 K": [0.031, 0.31, 3.1, 30], "600 K": [0.029, 0.29, 2.9, 28], "900 K": [0.029, 0.26, 2.6, 26]}, "undoped_seebeck_coefficient_microvolt_per_K": {"900 K": 170}, "undoped_seebeck_coefficient_with_scattering_by_density_of_states_microvolt_per_K": {"900 K": 86}, "undoped_conductivity_over_relaxation_time_1e18_per_ohm_m_s": {"900 K": 0.011}, "undoped_carriers_of_each_sign_per_cm3": {"900 K": 2.5e+17}, "fermi_level_below_the_valence_band_top_eV": {"300 K": [-0.14, -0.08, -0.02, 0.07], "600 K": [-0.34, -0.23, -0.1, 0.03], "900 K": [-0.57, -0.39, -0.21, -0.02]}, "conductivity_mass_in_electron_masses": {"300 K": [0.9, 0.9, 0.9, 0.93], "600 K": [0.97, 0.97, 0.98, 1.0], "900 K": [1.1, 1.1, 1.1, 1.1]}, "seebeck_mass_in_electron_masses": {"300 K": [4.7, 4.7, 4.7, 4.8], "600 K": [4.8, 4.8, 4.9, 4.9], "900 K": [4.8, 4.8, 4.8, 4.8]}, "highest_power_factor_over_relaxation_time_1e10_W_per_m_K2_s": {"300 K": 48, "600 K": 110, "900 K": 160}, "doping_at_that_power_factor_per_cm3": {"300 K": 1e+21, "600 K": 1e+21, "900 K": 1e+21}, "seebeck_coefficient_at_that_power_factor_microvolt_per_K": {"300 K": 129, "600 K": 202, "900 K": 248}, "gap_of_these_bands_eV": 1.35}, "structure": {"cell": {"a": 5.264}, "sites": [["U", "4a", 0, 0, 0], ["N", "8c", 0.25, 0.25, 0.25]], "relaxed_in": "r²SCAN", "starting_structure": "a measured one from the Crystallography Open Database"}, "ground_state": {"method": "r²SCAN", "program": "dft", "energy_above_hull_meV_per_atom": 0, "magnetic_order": "none"}, "notes_on_the_results": {"notes": ["The bands are r²SCAN's, corrected by a fit to HSE06's own levels at 64 k-points. Near the edges the fit misses a point that is left out of it by about 1 meV, on average.", "The bands have a gap of 1.35 eV, against a gap of 0.75 eV in r²SCAN with spin–orbit coupling. HSE06 places f bands only roughly, so these results would be unreliable if the narrow f bands of U lay near a band edge, which this calculation doesn't tell.", "Within 0.3 eV of their top, the valence bands have maxima at a point near k = (0.63, 0.62, 0) (12 valleys). Here k is in the reciprocal axes of the conventional cell. Valleys with a barrier of under 15 meV between them count as one.", "The undoped crystal's own electrons and holes change the coefficient by 10 μV/K or more up to 10¹⁸ per cm³ at 900 K, and the second set's often at heavier doping and lower temperature too. Those values hang on the gap, and on giving electrons and holes the same relaxation time.", "The undoped values hang on the gap, and the coefficient above all on the assumption that electrons and holes have the same relaxation time. At 300 and 600 K the gap is too wide for the sums to give them.", "The highest power factor is sought among the dopings of 10¹⁷ to 10²¹ per cm³ that give the coefficient the carriers' own sign, and leave the Fermi level within 0.5 eV of the gap. At 600 and 900 K it is still rising at one of those limits.", "The remaining notes are on the crystal's structure and ground state.", "At its size, the gap in r²SCAN is typically 20 to 40% too narrow, by our tests, and can be under half the real one."]}, "run_times": {"this_property": ["r²SCAN+SOC single point with band energies, 6 runs (3 atoms, 8×8×8 k-mesh): from 5 s (bands at 19 k-points) to 16 s (bands at 133 k-points) on 4 vCPUs (AMD EPYC), summing to 54 s.", "Gaussian-process model of a hybrid's correction to the bands, 3 runs: 2 s each on 4 vCPUs (AMD EPYC), summing to 6 s.", "HSE06+SOC single point with band energies, 2 runs (3 atoms, 6×6×6 k-mesh, light settings): 2.6 min (bands at 20 k-points) and 3.2 min (bands at 28 k-points) on 16 vCPUs (AMD EPYC).", "BoltzTraP2, band interpolation and Boltzmann transport (3 atoms, 5 bands, 222 irreducible k-points): 8 s on 4 vCPUs (AMD EPYC).", "BoltzTraP2, band interpolation and search for valleys (3 atoms, 5 bands, 222 irreducible k-points): 4 s on 4 vCPUs (AMD EPYC).", "Together these used 97 vCPU-minutes."]}}